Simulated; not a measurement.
{"formula": "LiWO3", "space_group": "C2/m", "property": "magnetic ground state among collinear orders", "method": {"name": "r²SCAN+U (U = 3 eV on W)", "program": "dft", "known_error": "On oxides and halides with a U in our tests, it told rightly whether a magnet has a net moment or is an antiferromagnet in 158 of 184, missed measured ordered moments by 0.3 μB on average, and gave an order to 10 of 11 that really have none. Its competing phases and elements may have used any of our builds. Put on one zero, their energies agreed within 0.13 meV per atom in nine of ten, but about one magnetic run in fifty ended in another state."}, "notes": ["The values leave out spin–orbit coupling.", "In our tests on oxides, the gap in r²SCAN with a U missed measured ones by 0.5 eV on average, and was about as often too wide as too narrow."], "caution": "Some of these results are doubtful; see the notes after them.", "values": {"magnetic_order": "none", "kind_of_order_is_decided_in_this_method": true, "net_moment_μB_per_formula_unit": 0.0}, "structure": {"cell": {"a": 5.123, "b": 8.638, "c": 5.471, "beta": 110.61}, "sites": [["Li", "4i", 0.1578, 0, 0.3623], ["W", "4g", 0, 0.3509, 0], ["O", "4i", 0.2558, 0, 0.7424], ["O", "8j", 0.233, 0.3238, 0.8016]], "relaxed_in": "r²SCAN+U (U = 3 eV on W)", "starting_structure": "a calculated one from the Alexandria database"}, "ground_state": {"method": "r²SCAN+U", "program": "dft", "energy_above_hull_meV_per_atom": 58}, "notes_on_the_results": {"notes": ["No moments survive from a start with parallel spins.", "A U works against bonds between atoms of Mo or W, and favours moments in their place. In our tests on real crystals that kept such bonds, the U raised the energies above the hull of four oxides of the type A₂Mo₃O₈ by 90 to 125 meV per atom, but those of two other oxides by under 40. There are such bonds in this crystal, whose energy above the hull may therefore be much too high, unless the competing phases have them too."]}}